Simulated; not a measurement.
{"formula": "Pt5InP", "space_group": "P4/mmm", "property": "dilute substitutional solute", "of": {"solute": "F", "on_the_site_of": "P"}, "method": {"name": "r²SCAN supercell, relaxed in a fixed cell and corrected for its strain", "program": "dft", "known_error": "In pure non-magnetic metals, plain r²SCAN missed 22 measured heats of solution by 0.13 eV on average and up to 0.5, 32 changes of volume by 0.6 Å³ and up to 3.8, with transition metals' the worst, and 18 bindings with a vacancy by 0.07 eV and up to 0.2, and all three heats at saturation were 0.3 to 0.7 eV too high; no compound was checked."}, "notes": ["One atom of F took the place of one of P in a supercell of 56 atoms that repeats every 10.6 Å, and the atoms were relaxed in the fixed cell.", "The values leave out spin–orbit coupling."], "values": {"replaces": "P", "heat_of_solution_from_its_element_eV": 1.15, "chemical_potential_of_the_replaced_atom_for_that_heat_from_its_element_eV": -1.84, "heat_of_solution_at_saturation_eV": 4.3, "change_of_volume_Å3_per_solute_atom": 2.2}, "structure": {"cell": {"a": 3.963, "c": 7.025}, "sites": [["Pt", "1a", 0, 0, 0], ["Pt", "4i", 0, 0.5, 0.2977], ["In", "1c", 0.5, 0.5, 0], ["P", "1b", 0, 0, 0.5]], "relaxed_in": "r²SCAN", "starting_structure": "a calculated one from the Materials Project"}, "ground_state": {"method": "r²SCAN", "program": "dft", "energy_above_hull_meV_per_atom": 0, "magnetic_order": "none"}, "notes_on_the_results": {"notes": ["Its heat of solution on P is 1.15 eV, counted from F₂ molecules. That is for the growth of the host that favours the solute most, with a chemical potential, counted from the element at 0 K, of −1.84 eV for P, in equilibrium with elemental Pt and solid Pt₈In₂P (structure by analogy). At saturation the heat on P is 4.30 eV, with chemical potentials, counted from the elements at 0 K, of −3.16 eV for F and −1.84 eV for P, in equilibrium with elemental Pt, solid Pt₈In₂P (structure by analogy) and solid InF₃ from the Materials Project. That heat depends on how stable solid Pt₈In₂P really is, for which only a predicted structure was used. The higher the heat at saturation, the less dissolves there. The other elements' sites weren't calculated, and may be cheaper.", "Relaxing moves the nearest atoms: 8 Pt by 0.02 to 0.15 Å outwards. The F ends 0.74 Å off the site, and as nearest neighbours has 4 Pt at 2.27 Å. By the cell's stress and the host's bulk modulus, each atom of F would swell the crystal by 2.2 Å³, or 14% of a mean atom's volume. This state has no moments, and no run started with one on the solute.", "No site between the atoms was calculated. The cell was relaxed again after the F had been pushed 0.3 Å off its place, so that no symmetry could hold it. That lowered the cell's energy by 0.13 eV for the lone F on P, and the results above are for that form. A lower form may still have been missed. Zero-point motion and the entropy of vibrations are left out."]}, "run_times": {"this_property": ["Choice of a supercell: 2 s on 16 vCPUs (AMD EPYC).", "r²SCAN single point, 3 runs (7 atoms, 1,536 k-points): 19 to 25 s each on 4 vCPUs (AMD EPYC), summing to 63 s.", "r²SCAN single point, 4 runs (56 atoms): from 29 s (16 k-points, spin-polarised) to 5.4 min (192 k-points) on 16 vCPUs (AMD EPYC), summing to 8.1 min.", "r²SCAN relaxation in a fixed cell, 4 runs (56 atoms, 16 k-points): from 16 s (5 steps) to 82 s (6 steps) on 16 vCPUs (AMD EPYC), summing to 2.6 min.", "Together these used 2.9 vCPU-hours.", "Its runs, timed or not, include those on the perfect crystal, but not any shared ones behind its elements' energies and its competing phases."]}}